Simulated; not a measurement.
{"formula": "Y6Ni2Rh", "space_group": "Immm", "property": "optical response and colour of a metal", "method": {"name": "r²SCAN", "program": "dft", "known_error": "In our tests on 21 metals, its reflectance near 633 nm missed the measured one by 4 percentage points in the median, but by 19 to 28 in copper, TiN and AuAl₂, and in an earlier test by 38 in VN."}, "notes": ["The spectrum is that of independent particles, without local fields or spin–orbit coupling. The free electrons' damping isn't calculated, but taken as 0.1 eV. The transitions between bands are smeared by 0.1 eV, and their lifetimes, which would smooth peaks and dips, are left out.", "A reflectance is a flat surface's at normal incidence, and the colour is that of its mirror reflection in daylight. They and ε are means over polarisations. The film is free-standing and has that mean ε, and the sunlight is AM1.5G. The sphere is far smaller than the wavelength, and a value for a range is a mean over photon energy.", "The lowest plasmon is taken as the first energy at which ε₁ rises through zero with an ε₂ under 2, or under 5 if that zero is sharp. The strongest peak of energy loss can lie far higher. Over 8 eV ε₁ often grazes zero, so the plasmon can be many eV wide, and another zero could have counted. Its energy hasn't been tested against measurement."], "structure": {"cell": {"a": 9.505, "b": 9.539, "c": 9.461}, "sites": [["Y", "8l", 0, 0.3167, 0.26], ["Y", "8m", 0.1878, 0, 0.171], ["Y", "8n", 0.2606, 0.3264, 0], ["Ni", "4g", 0, 0.1648, 0], ["Ni", "4i", 0, 0, 0.383], ["Rh", "2b", 0, 0.5, 0.5], ["Rh", "2d", 0.5, 0, 0.5]], "relaxed_in": "r²SCAN", "starting_structure": "a calculated one from the Alexandria database"}, "values": {"unscreened_plasma_energy_of_free_electrons_eV": 1.73, "least_unscreened_plasma_energy_over_polarisations_eV": 1.51, "polarisation_of_plasmon_and_onset": "along a", "lowest_plasmon_eV": 12.36, "interband_onset_eV": null, "reflectance_percent": {"450 nm": 51, "550 nm": 55, "633 nm": 55, "650 nm": 56}, "permittivity_at_633_nm": {"ε1": -1.2, "ε2": 21}, "interband_ε2": {"0.5 eV": 72, "0.75 eV": 41, "1 eV": 25, "1.25 eV": 26, "1.5 eV": 27, "2 eV": 21, "3 eV": 12, "5 eV": 5.3}, "plasmonic_quality_−ε1/ε2_at_633_nm": 0.06, "colour_CIELAB": {"L*": 79, "a*": -1, "b*": 4, "C*": 4}, "sunlight_absorbed_by_an_opaque_piece_percent": 44, "daylight_through_a_10_nm_film_percent": 24, "width_of_hyperbolic_range_eV": 0.0, "absorption_of_a_small_sphere_in_water_um2_per_um3": {"400 to 700 nm": 17, "700 to 1350 nm": 5.1}, "mean_interband_ε2_from_800_to_2500_nm": 34}, "ground_state": {"method": "r²SCAN", "program": "dft", "energy_above_hull_meV_per_atom": 38, "magnetic_order": "none"}, "notes_on_the_results": {"notes": ["The free electrons' plasma energy is 1.73 eV (1.9 along a, 1.5 along b and 1.8 along c). The plasmon is given for light polarised along a, where the crystal conducts best. That polarisation's ε₁ first rises through zero at 0.93 eV, but with an ε₂ of 24 that is too damped to count as a plasmon. The lowest zero that is sharp, or has little loss, is the plasmon at 12.36 eV.", "For light polarised along a, the ε₂ of the transitions between bands is already over 1 at 0.3 eV, the lowest energy that is looked at, so no onset is given. A clear window, in which it stays under 1 just above the plasmon, is looked for only where the plasmon lies under 5 eV.", "At 633 nm, by axis, ε is 0.17 + 19i along a, 0.02 + 21i along b and −3.8 + 24i along c. Depending on the polarisation, it reflects 53% along a, 54% along b and 59% along c, a contrast of 6 points.", "The absorption of a small sphere of it in water has no strong, clear peak between 0.5 and 5 eV, but rises to 99 μm² per μm³ by 5 eV. The sphere's plasmon needs ε₁ near −3.5 and a small ε₂.", "From 1.70 eV to 2.16 eV, ε₁ is negative for one polarisation and positive for another, and that is the widest of several such stretches. But to count as hyperbolic it has to be larger in size than ε₂ in both, and no such range is 0.05 eV wide. Within that stretch it comes nearest at 1.80 eV, where ε is 0.48 + 21i along a, 1.5 + 21i along b and −4.8 + 30i along c."]}, "run_times": {"this_property": ["r²SCAN single point with independent-particle optics (18 atoms, 192 k-points, 330 bands, k·p interpolation between the k-points): 2.7 min on 16 vCPUs (AMD EPYC)."]}}